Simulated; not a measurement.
{"formula": "HgSe", "space_group": "F-43m", "property": "the elastic constants, and the bulk, shear and Young's moduli", "method": {"name": "small strains, starting from the crystal as relaxed in LAK", "program": "VASP 6.6.1", "run_in": "LAK", "as_run": ["VASP strained the relaxed crystal, in LAK."], "in_general": "The cell is strained slightly along each independent direction, its atoms are relaxed, and the elastic constants are read from the stresses, in the ground state's own method and magnetic order. The moduli are Hill's means for a dense polycrystal at 0 K. They say how a perfect crystal gives at first, and nothing of when it yields or breaks. Our DFT code, VASP or ABINIT gives the forces and stresses, and our own scripts fit the constants to them. Outside our DFT code they also relax the atoms, and they correct VASP's stress for its cutoff."}, "notes": ["VASP strained the relaxed crystal, in LAK."], "structure": {"cell": {"a": 6.307}, "sites": [["Hg", "4a", 0, 0, 0], ["Se", "4c", 0.25, 0.25, 0.25]], "relaxed_in": "LAK", "starting_structure": "a measured one from the Crystallography Open Database"}, "values": {"bulk_modulus_in_GPa": 43, "shear_modulus_in_GPa": 13, "Young's_modulus_in_GPa": 37}, "notes_on_the_results": {"notes": ["Elastic constants in GPa (atoms relaxed under strains of about 2%): C₁₁ = 52.9, C₁₂ = 38.6, C₄₄ = 20.6.", "A polycrystal, by Hill's mean: bulk modulus 43.3 GPa, shear modulus 13.5 GPa, Young's modulus 36.6 GPa, Poisson's ratio 0.36."]}, "run_times": {"this_calculation": ["The learned potential PET-OMat, finite-difference Hessian to precondition DFT's relaxation, 2 runs (2 atoms): 11 s each on 4 vCPUs (AMD EPYC).", "VASP, LAK relaxation in a fixed cell for the elastic constants, 2 runs (2 atoms, 18×18×18 k-mesh, 3 steps): 9.2 to 10 min each on 16 vCPUs.", "Together these used 5.2 vCPU-hours."]}}